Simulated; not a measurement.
{"formula": "Mn5Fe5Ga2", "space_group": "C2/m", "property": "plasma frequency and Fermi velocity", "method": {"name": "r²SCAN", "program": "The DFT code and BoltzTraP2 26.3.1", "known_error": "In our tests on 28 metals, its plasma frequencies missed the measured ones by 13% in the median and were mostly too high, most of all in the magnets Fe and FeSn, at 1.7 and 2.6 times the measured."}, "notes": ["BoltzTraP2 interpolated the bands from 1009 irreducible k-points. The sums over the Fermi surface are at 300 K, without spin–orbit coupling. The plasma frequency is Drude's, unscreened. All electrons are taken to have one mean free path λ, which isn't calculated. Correlations that make electrons heavier are left out.", "These are the figures of the magnetic order that is given, and can change much with that order.", "The remaining notes are on the crystal's structure and ground state.", "r²SCAN puts the magnetic metals Cr, Fe and Co too low in energy beside many of their compounds, so one that has been made can seem unstable, most of all where that element is among its competing phases.", "r²SCAN can give a metal moments that are too large, or that the real one lacks, and can choose the wrong order.", "r²SCAN's large moments on Mn made several metals' volumes over 5% too large in our tests."], "structure": {"cell": {"a": 11.277, "b": 3.847, "c": 8.133, "beta": 117.47}, "sites": [["Mn", "2a", 0, 0, 0], ["Mn", "4i", 0.081, 0, 0.7492], ["Mn", "4i", 0.2475, 0, 0.2526], ["Fe", "2d", 0, 0.5, 0.5], ["Fe", "4i", 0.3313, 0, 1.0032], ["Fe", "4i", 0.4171, 0, 0.7435], ["Ga", "4i", 0.1603, 0, 0.502]], "relaxed_in": "r²SCAN", "starting_structure": "a calculated one from the Alexandria database"}, "values": {"plasma_frequency_eV": 3.16, "rms_fermi_velocity_1e5_m_per_s": 3.11, "resistivity_times_mean_free_path_1e-16_ohm_m2": 19.7, "lowest_plasma_frequency_eV": 2.81, "highest_plasma_frequency_eV": 3.53, "resistivity_times_mean_free_path_along_best_axis_1e-16_ohm_m2": 17.2, "resistivity_times_mean_free_path_along_worst_axis_1e-16_ohm_m2": 22.9, "spin_polarisation_of_current_percent": 67}, "ground_state": {"method": "r²SCAN", "program": "dft", "energy_above_hull_meV_per_atom": 103, "magnetic_order": "ferrimagnetic"}, "notes_on_the_results": {"notes": ["The plasma frequency is 3.53 eV at 18° from the normal to the ab plane, 3.10 along b and 2.81 at 18° from a, with a root mean square of 3.16.", "The resistivity times λ is 17.2 × 10⁻¹⁶ Ω m² at 13° from [101], 19.8 along b and 22.9 at 7° from [10−1], with a harmonic mean of 19.7.", "The mean plasma frequency is 2.89 eV for the majority spin and 1.28 eV for the minority spin, which add in squares. In these sums the two spins have 0.15 and 0.36 states per eV and atom, with root-mean-square velocities of 5.22 and 1.51 × 10⁵ m/s. With one relaxation time, the current's spin polarisation is 67%, in favour of the majority spin."]}, "run_times": {"this_property": ["r²SCAN single point with band energies, 8 runs (12 atoms, 648 k-points, spin-polarised): from 43 s to 63 s (both of those: bands at 320 k-points) on 16 vCPUs (AMD EPYC), summing to 6.9 min.", "BoltzTraP2, band interpolation and Boltzmann transport, 3 runs (12 atoms, 14 bands): from 8 s (396 irreducible k-points) to 11 s (1,009 irreducible k-points) on 4 vCPUs (AMD EPYC), summing to 28 s.", "Together these used 1.9 vCPU-hours."]}}